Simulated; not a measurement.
{"material": "amorphous Ni₇₈B₂₂", "nominal_atomic_percent": {"B": 22.0, "Ni": 78.0}, "how_its_cells_were_made": "The learned potential PET-MAD-S 1.6 cooled 6 melts of about 100 atoms (starting temperature 2400 to 2600 K) at 66 to 72 K/ps, with its pressure corrected to DFT's, to 45% of their starting temperature, and then to 300 K in a few ps. VASP, in r²SCAN at one k-point, with collinear spin from a ferromagnetic start, then relaxed each glass's atoms and volume at 0 K. So fast a quench leaves more disorder than a real glass has, and the composition may really crystallise or unmix.", "cell": "Number 4 of 6. One cell's values scatter about the glass's.", "atoms_in_the_cell": {"B": 22, "Ni": 78}, "structure": {"method": "A learned potential's quench, relaxed in r²SCAN by VASP.", "cubic_cell_side_angstrom": 9.84, "positions_angstrom": {"B": [[0.9, 0.01, 8.05], [6.98, 2.03, 3.79], [9.14, 3.95, 1.55], [0.45, 1.56, 0.76], [7.29, 6.94, 6.3], [6.37, 0.92, 0.79], [0.81, 8.83, 2.49], [8.44, 4.83, 4.51], [2.62, 0.76, 4.05], [3.62, 9.79, 8.94], [8.26, 7.33, 9.66], [2.49, 4.24, 2.42], [7.35, 0.4, 6.27], [6.76, 8.49, 3.33], [5.51, 3.99, 5.61], [0.55, 6.64, 7.33], [4.63, 6.39, 8.99], [8.71, 1.92, 6.85], [1.62, 3.6, 5.96], [3.81, 7.45, 1.99], [2.01, 4.69, 9.22], [5.1, 4.22, 0.74]], "Ni": [[0.84, 9.57, 4.48], [0.88, 6.33, 9.31], [4.98, 7.66, 3.5], [6.32, 7.46, 9.25], [5.7, 8.92, 1.52], [5.0, 2.37, 4.53], [1.39, 8.13, 6.39], [6.63, 4.09, 3.92], [7.85, 9.37, 0.16], [8.64, 5.31, 0.2], [3.79, 9.51, 5.27], [0.48, 4.68, 7.57], [5.73, 8.03, 5.72], [7.05, 2.43, 5.81], [2.71, 8.5, 3.46], [5.6, 9.77, 9.06], [7.13, 6.58, 4.2], [9.56, 7.34, 1.3], [8.69, 5.55, 2.73], [9.65, 0.82, 2.52], [9.24, 6.38, 5.61], [2.87, 6.09, 3.21], [8.66, 1.11, 4.7], [5.39, 6.12, 7.15], [4.13, 1.85, 8.38], [8.75, 8.53, 3.12], [9.42, 1.29, 8.78], [2.1, 0.53, 1.98], [9.34, 9.83, 6.65], [8.16, 3.56, 8.13], [2.82, 6.27, 7.91], [3.11, 2.05, 5.8], [4.41, 0.31, 3.07], [9.31, 3.52, 5.77], [5.31, 0.67, 6.72], [7.26, 8.66, 7.54], [3.02, 3.24, 0.67], [7.35, 0.51, 2.48], [6.96, 4.3, 1.53], [0.44, 9.44, 0.49], [0.98, 2.89, 2.13], [5.76, 2.3, 2.23], [0.96, 5.25, 1.6], [0.75, 7.11, 3.71], [4.19, 4.45, 8.83], [5.7, 3.33, 7.42], [6.28, 0.26, 4.56], [7.3, 7.21, 1.72], [1.99, 7.73, 1.32], [2.34, 3.25, 7.95], [8.25, 2.19, 0.87], [1.99, 1.21, 9.34], [2.06, 8.43, 8.8], [0.43, 3.44, 9.67], [5.31, 6.23, 1.26], [8.32, 6.26, 7.89], [1.14, 2.15, 4.39], [7.22, 1.31, 8.1], [6.44, 5.05, 9.13], [9.53, 8.25, 8.37], [3.73, 4.44, 6.48], [8.66, 3.07, 3.3], [5.97, 2.67, 9.7], [4.04, 8.02, 0.12], [1.71, 5.72, 5.76], [4.93, 5.59, 4.68], [4.27, 8.29, 7.56], [2.94, 4.03, 4.41], [4.53, 4.36, 2.58], [3.11, 5.71, 0.72], [7.26, 4.91, 6.17], [3.47, 7.18, 5.52], [8.04, 8.54, 5.25], [2.67, 0.26, 7.19], [0.69, 4.63, 3.95], [3.26, 2.32, 2.9], [0.88, 1.87, 6.84], [4.18, 1.01, 0.8]]}}, "density": {"method": "The volume that VASP's r²SCAN gave after the learned potential's quench.", "known_error": "Against 31 measured amorphous metals it was 3% high on average, and its root-mean-square error in a change was 9%.", "g_per_cm3": 8.39}}